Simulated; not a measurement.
{"formula": "Ru4Ir5", "space_group": "I4/mmm", "property": "optical response and colour of a metal", "method": {"name": "r²SCAN", "program": "dft", "known_error": "In our tests on 21 metals, its reflectance near 633 nm missed the measured one by 4 percentage points in the median, but by 19 to 28 in copper, TiN and AuAl₂, and in an earlier test by 38 in VN."}, "notes": ["The spectrum is that of independent particles, without local fields or spin–orbit coupling. The free electrons' damping isn't calculated, but taken as 0.1 eV. The transitions between bands are smeared by 0.1 eV, and their lifetimes, which would smooth peaks and dips, are left out.", "A reflectance is a flat surface's at normal incidence, and the colour is that of its mirror reflection in daylight. They and ε are means over polarisations. The film is free-standing and has that mean ε, and the sunlight is AM1.5G. The sphere is far smaller than the wavelength, and a value for a range is a mean over photon energy.", "The lowest plasmon is taken as the first energy at which ε₁ rises through zero with an ε₂ under 2, or under 5 if that zero is sharp."], "values": {"unscreened_plasma_energy_of_free_electrons_eV": 8.0, "least_unscreened_plasma_energy_over_polarisations_eV": 7.76, "polarisation_of_plasmon_and_onset": "none, as they are those of the mean ε", "lowest_plasmon_eV": null, "interband_onset_eV": null, "reflectance_percent": {"450 nm": 76, "550 nm": 75, "633 nm": 75, "650 nm": 76}, "permittivity_at_633_nm": {"ε1": -25, "ε2": 43}, "interband_ε2": {"0.5 eV": 129, "0.75 eV": 62, "1 eV": 58, "1.25 eV": 48, "1.5 eV": 46, "2 eV": 41, "3 eV": 21, "5 eV": 5.4}, "plasmonic_quality_−ε1/ε2_at_633_nm": 0.57, "colour_CIELAB": {"L*": 89, "a*": 1, "b*": 0, "C*": 1}, "sunlight_absorbed_by_an_opaque_piece_percent": 21, "daylight_through_a_10_nm_film_percent": 8, "width_of_hyperbolic_range_eV": 0.0, "absorption_of_a_small_sphere_in_water_um2_per_um3": {"400 to 700 nm": 6.3, "700 to 1350 nm": 1.9}, "mean_interband_ε2_from_800_to_2500_nm": 60}, "structure": {"cell": {"a": 8.096, "c": 3.813}, "sites": [["Ru", "8i", 0.3372, 0, 0], ["Ir", "2a", 0, 0, 0], ["Ir", "8h", 0.332, 0.332, 0]], "relaxed_in": "r²SCAN", "starting_structure": "a calculated one from the Alexandria database"}, "ground_state": {"method": "r²SCAN", "program": "dft", "energy_above_hull_meV_per_atom": 27, "magnetic_order": "none"}, "notes_on_the_results": {"notes": ["The free electrons' plasma energy is 8.00 eV (7.8 across c and 8.5 along c). The mean ε₁ first rises through zero at 9.43 eV, but with an ε₂ of 2.8 that is too damped to count as a plasmon. With such a loss a zero counts only if its width is under a fifth of its energy, and this one's width is 4.52 eV. The mean ε has no plasmon up to 24 eV.", "The mean ε₂ of the transitions between bands is already over 1 at 0.3 eV, the lowest energy that is looked at, so no onset is given.", "The absorption of a small sphere of it in water has no strong, clear peak between 0.5 and 5 eV, but rises to 31 μm² per μm³ by 5 eV. The sphere's plasmon needs ε₁ near −3.5 and a small ε₂."]}, "run_times": {"this_property": ["r²SCAN single point with independent-particle optics (9 atoms, 648 k-points, 161 bands, k·p interpolation between the k-points): 3.9 min on 4 vCPUs (Intel Xeon)."]}}